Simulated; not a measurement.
{"formula": "Sr3TeS2", "space_group": "Immm", "property": "point defect", "of": {"defect": "La on Sr's site", "site": ["Sr", "4i", 0, 0, 0.3176]}, "method": {"name": "HSE06 supercell at one k-point, with the atoms held where r²SCAN+rVV10 left them after a search in PBEsol, and corrected for its size", "program": "VASP 6.6.1, with our DFT code for the band gap and the permittivities, and pydefect 0.10.1 for the correction"}, "notes": ["Charges from +1 to −3 were calculated, in a supercell of 48 atoms whose images lie 10.8 Å apart. There, at one mean-value k-point, away from Γ, VASP relaxed 21 defect structures with PBEsol, and then, with r²SCAN+rVV10, the best at each charge that the defect held. A relaxation stops, often at its first step in the second functional, once it is predicted to gain under 4 meV more in the first or 8 meV in the second, and that gain is counted. One that runs out of steps may have up to 50 meV left. The size correction (after Kumagai and Oba) uses a static permittivity of 10.6 to 14.2 by axis. Of two sites it is on the one that is lowest at a charge of +1, by 0.03 eV in PBEsol. Its other charges were started only there, and on another site its levels may differ.", "Only the nearest neighbours are listed, so longer bonds may be left out.", "The remaining notes are on the crystal's structure and ground state.", "The gap in r²SCAN+rVV10 is typically 20 to 30% too narrow, by our tests.", "With spin–orbit coupling a gap in r²SCAN+rVV10 is usually too narrow, so it needn't be nearer the real one than the gap without."], "caution": "Some of these results are doubtful; see the notes after them.", "structure": {"cell": {"a": 4.384, "b": 6.296, "c": 13.246}, "sites": [["Sr", "2a", 0, 0, 0], ["Sr", "4i", 0, 0, 0.3176], ["Te", "2d", 0.5, 0, 0.5], ["S", "4j", 0.5, 0, 0.165]], "relaxed_in": "r²SCAN+rVV10", "starting_structure": "a calculated one from the Alexandria database"}, "values": {"host_band_gap_eV": 2.65, "stable_charges": [1, 0], "transition_levels": [{"charges": "+1/0", "above_valence_band_eV": null, "below_conduction_band_eV": null}]}, "ground_state": {"method": "r²SCAN+rVV10", "program": "our DFT code", "energy_above_hull_meV_per_atom": 55, "magnetic_order": "none"}, "notes_on_the_results": {"notes": ["VASP then ran HSE06 on three of the defect's structures and on the perfect cell, with the atoms held. Those are the states that were stable in r²SCAN or might become so, with any other spin that lay lowest in PBEsol but that neither of the two could hold, and the hybrid hasn't tested any other charge. The valence-band top is the perfect cell's highest level, moved by r²SCAN's step from its k-point to the true top, and the gap of 2.6 eV is HSE06's by our DFT code. These values leave out spin–orbit coupling, which narrows the ground state's gap by 0.10 eV.", "A carrier is widely spread in the hybrid. In so small a cell its exchange with itself and the size correction then make its level too deep, so that isn't settled.", "As the Fermi level rises through the gap, the defect's charge goes from +1 to 0. (+1/0) isn't settled, and came out 2.48 eV above the valence-band top and 0.17 eV below the conduction-band bottom. No negative state was found to be stable in the gap (though the crossing (0/−1) lies only 0.09 eV inside the conduction band).", "Counting from the valence-band top, the study from r²SCAN+rVV10's energies, in the same gap, has (+1/0) at 2.56 eV.", "At a charge of +1, it has 4 S at 2.88 to 3.02 Å and 2 Te at 3.23 Å, where Sr had 4 S at 2.98 to 3.16 Å and 2 Te at 3.26 Å. At a charge of 0, with one unpaired electron, it has 4 S at 2.89 to 3.05 Å and 2 Te at 3.24 Å, where Sr had 4 S at 2.98 to 3.16 Å and 2 Te at 3.26 Å.", "At a charge of 0 a carrier has a wide orbital, which in so small a cell gains up to 0.09 eV too much by exchange with itself, so it may be bound that much less.", "Where La has a partly filled d or f shell, its levels are less sure, since its structures and spins come from semilocal functionals, and a hybrid too can misplace such a shell. At a charge of −1 the extra electrons spread widely from each of the search's usual starting structures that settled in PBEsol, whose conduction band lies too low. So four distorted starting structures were relaxed again at a k-point where that band lies 0.73 eV higher. None gave a settled structure with those electrons localised in the gap. A DX centre isn't ruled out.", "HSE06 often makes so wide a gap too narrow, by a few tenths of an eV or, in the widest, by over 2 eV, so levels may lie further from one edge or both than is given, and one just inside the true gap may be missed."], "on_the_method": {"known_error": "Twenty donors' levels were 0.13 eV from measured ones on average, but the eight deeper than 0.1 eV were 0.3 off and the worst 1.2."}}, "run_times": {"this_property": ["Our DFT code, r²SCAN single point, 2 runs (6 atoms): 6 s (48 k-points) and 10 s (192 k-points) on 4 vCPUs (AMD EPYC).", "Our DFT code, r²SCAN single point with band energies, 3 runs (6 atoms): from 8 s (48 k-points, bands at 24 k-points) to 13 s (48 k-points, bands at 78 k-points) on 4 vCPUs, summing to 31 s.", "Our DFT code, HSE06 single point with band energies (6 atoms, 48 k-points, bands at 2 k-points): 45 s on 16 vCPUs (Intel Xeon).", "Our DFT code, r²SCAN DFPT Γ-point phonons, permittivity and Born charges with their ground state (6 atoms, 72 k-points, further k-points of its own for the field's response): 37 s on 16 vCPUs (Intel Xeon).", "pydefect, finite-size charge corrections, 28 runs: 1 to 3 s each on 4 vCPUs, summing to 63 s.", "Its runs, timed or not, include those on the perfect crystal, and the semilocal search for the defect's structures."]}}